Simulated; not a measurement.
{"material": "amorphous Ti₈₂La₁₈ oxide", "family": "amorphous high-κ oxides", "design": {"base": "Ti", "second": "La", "second_percent": 18, "third": null, "third_percent": 0, "fourth": null, "fourth_percent": 0, "nitrogen": 0}, "nominal_atomic_percent": {"La": 6.19, "O": 65.64, "Ti": 28.18}, "method": "The learned potential PET-MAD-S 1.6 cooled 6 melts of about 99 atoms (starting temperature 2700 to 3200 K) at 60 to 71 K/ps, with its pressure corrected to DFT's, to 45% of their starting temperature, and then to 300 K in a few ps. r²SCAN+rVV10 then relaxed each glass's atoms and volume at 0 K. Springs kept the hot anions from pairing. So fast a quench leaves more disorder than a real glass has, and the composition may really crystallise or unmix. VASP then calculated the cells in r²SCAN+rVV10 at one k-point, without spin. A learned potential proposes how the ions follow a strain or a field, and directions in which it slides are pinned. That can leave one cell's modulus a fifth too high. The moduli are Voigt's averages, an upper bound. Neighbours are counted within 1.32 times the cation's usual distance to its three nearest anions, and their means are over the cations. The mean bond length averages each kind of bond's median. The formation energy is from the elements' crystals and molecules, with no correction. The electrons' responses are plain r²SCAN's. The spectrum is of independent electrons on a finer mesh, with the empty bands raised by HSE06's shift. Tauc's line is fitted where α is 30,000 to 200,000 per cm, and no gap is given where it ends well below the cells' lowest transitions. The index is at 633 nm, from ε∞ in a finite field, with that spectrum's dispersion.", "check_against_measurements": {"summary": "Against measurements on dense films and bulk glasses of oxides and oxynitrides, this method's mean error, and its root-mean-square error in a change, were: density 1% low and 5% (45 cases); Young's modulus 18% low and 21% (29 cases); index 1% high and 3% (34 cases); dielectric constant κ 3% low and 37% (76 cases); Tauc gap 13% low and 23% (31 cases, and 1 with no value). Over amorphous materials of all sorts, they were 1% high and 2% for 50 bond lengths, and 1% high and 13% for 53 coordination numbers. No formation energy or thermal conductivity was compared.", "properties": {"density": {"bar": "met", "least_change_taken_as_resolved": "12%"}, "Young's modulus": {"bar": "missed, with an error in a change of 21% (23% among films), against a bar of 11% and 64% for predicting no change", "least_change_taken_as_resolved": "26%"}, "refractive index": {"bar": "missed, with an error in a change of 4.1% among films, against a bar of 3.5% and 19% for predicting no change", "least_change_taken_as_resolved": "7%"}, "dielectric constant κ": {"bar": "missed, with an error in a change of 37% (45% among films), against a bar of 15% and 90% for predicting no change", "least_change_taken_as_resolved": "57%"}, "Tauc gap": {"bar": "missed, with an error in a change of 23%, against a bar of 9% and 39% for predicting no change", "least_change_taken_as_resolved": "26%"}, "mean bond length": {"bar": "missed, with an error in a change of 2.7% among films, against a bar of 2% and 22% for predicting no change", "least_change_taken_as_resolved": "4%"}, "mean coordination number": {"bar": "missed, with an error in a change of 13% (15% among films), against a bar of 10% and 69% for predicting no change", "least_change_taken_as_resolved": "17%"}}}, "density_g_per_cm3": {"mean": 4.545, "standard_error": 0.036, "cells": 6}, "youngs_modulus_gpa": {"mean": 121.428, "standard_error": 3.877, "cells": 6}, "refractive_index": {"mean": 2.332, "standard_error": 0.012, "cells": 4}, "static_dielectric_constant": {"mean": 29.845, "standard_error": 0.74, "cells": 4}, "tauc_gap_ev": {"mean": 4.15, "standard_error": 0.086, "cells": 4}, "mean_coordination": {"mean": 6.211, "standard_error": 0.038, "cells": 6}, "mean_bond_length_angstrom": {"mean": 2.096, "standard_error": 0.003, "cells": 6}, "formation_energy_ev_per_atom": {"mean": -3.425, "standard_error": 0.003, "cells": 6}, "neighbours": {"La": {"O": {"number": 8.806, "median_distance_angstrom": 2.563}}, "O": {"La": {"number": 0.813, "median_distance_angstrom": 2.563}, "Ti": {"number": 2.436, "median_distance_angstrom": 1.94}}, "Ti": {"O": {"number": 5.655, "median_distance_angstrom": 1.94}}}, "spectrum": {"note": "Near and below the gap it includes the defect states that so fast a quench leaves.", "photon_energy_ev": [3.1, 3.6, 4.1, 4.6, 5.1, 5.6, 6.1, 6.6, 7.1], "epsilon_2": [0.0, 0.0, 0.028, 0.995, 3.814, 6.019, 6.668, 6.268, 5.841]}, "notes_on_the_results": {"remarks": ["HSE06's highest filled and lowest empty levels at Γ, which may be a defect's, lie 4.19, 4.27, 4.15, 3.99 eV apart in the cells. It puts the six levels on each side of the gap 1.18 eV further apart, on average, than r²SCAN does.", "Tauc's line is fitted to the cells' mean r²SCAN spectrum of independent electrons, raised by that much, where α is 30,000 to 200,000 cm⁻¹. α first reaches 10,000 cm⁻¹ at 4.25 eV and 100,000 cm⁻¹ at 4.70 eV.", "The cells' own indices are 2.320, 2.312, 2.331, 2.365, and those cells' mean density is 4.493 g/cm³."]}, "run_times": ["melt and quench on the learned potential PET-MAD-S 1.6, 6 runs (99 atoms): 5,981 to 8,918 s each on 4 vCPUs (AMD EPYC, Intel Xeon).", "r²SCAN+rVV10 relaxation in VASP, 6 runs (99 atoms): 430 to 1,816 s each on 16 vCPUs (AMD EPYC, Intel Xeon).", "r²SCAN response to a field in VASP, 4 runs (99 atoms): 1,876 to 2,862 s each on 16 vCPUs (AMD EPYC, Intel Xeon).", "r²SCAN+rVV10 force constants in VASP, 4 runs (99 atoms): 866 to 1,878 s each on 16 vCPUs (AMD EPYC, Intel Xeon).", "r²SCAN+rVV10 elastic constants in VASP, 6 runs (99 atoms): 1,166 to 3,799 s each on 16 vCPUs (AMD EPYC).", "HSE06 levels in VASP, 4 runs (99 atoms): 238 to 409 s each on 16 vCPUs (AMD EPYC, Intel Xeon).", "r²SCAN optical spectrum in VASP, 4 runs (99 atoms): 798 to 1,253 s each on 16 vCPUs (AMD EPYC, Intel Xeon)."]}